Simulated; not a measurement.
{"formula": "TeO2", "space_group": "P4_12_12", "property": "band gap under pressure", "method": {"name": "r²SCAN, from cells of slightly less and more volume with the shape and atoms relaxed, at 0 K", "program": "dft", "known_error": "In our tests of r²SCAN on nine mostly stiff crystals without moments, the gap's dE/d ln V was on average 1.0 eV from the measured one and its dE/dP 7 meV per GPa, though a soft crystal's error per GPa can be many times that."}, "notes": ["The slopes leave out spin–orbit coupling, which can change them.", "The remaining notes are on the crystal's structure and ground state.", "The gap in r²SCAN is typically 20 to 30% too narrow, by our tests."], "structure": {"cell": {"a": 4.845, "c": 7.7}, "sites": [["Te", "4a", 0.0299, 0.0299, 0], ["O", "8b", 0.1392, 0.2618, 0.1841]], "relaxed_in": "r²SCAN", "starting_structure": "a measured one from the Crystallography Open Database"}, "values": {"gap_slope_with_pressure_meV_per_GPa": 25.4, "gap_slope_with_log_volume_eV": -1.01, "least_direct_gap_slope_with_log_volume_eV": -1.25, "hydrostatic_bulk_modulus_GPa": 39.6}, "measured": ["The measured bulk modulus is 45.3 GPa, at 303 K, by resonant ultrasound spectroscopy, on a single crystal (Ogi et al., Physical Review B, 2004).", "Crystals usually soften as they warm, so a modulus that is measured at room temperature tends to lie below the true one at 0 K.", "Measured: bulk modulus 46.75 GPa (tetragonal, 298 K, isothermal, Hill average from single-crystal constants, ultrasonic pulse).", "Measured: bulk modulus 45 GPa (paratellurite, 298 K, adiabatic).", "Measured: bulk modulus 44.4 GPa (paratellurite, powder, isothermal, diamond anvil cell XRD)."], "ground_state": {"method": "r²SCAN", "program": "dft", "energy_above_hull_meV_per_atom": 0, "band_gap_eV": 3.43, "band_gap_with_spin_orbit_eV": 3.34, "magnetic_order": "none"}, "notes_on_the_results": {"notes": ["With 2% less and more volume (steps of 0.02 in ln V), and the shape and atoms relaxed, the pressure changes by +0.86 and −0.72 GPa, which is a bulk modulus of 39.6 GPa. Each 1% of volume changes a by 0.34% and c by 0.31%.", "The r²SCAN gap changes by +21 meV when squeezed and by −19 meV when stretched, so dE/d ln V is −1.01 eV and dE/dP is 25.4 meV per GPa.", "The least direct gap changes by +26 meV when squeezed and by −24 meV when stretched, so its dE/d ln V is −1.25 eV and its dE/dP is 31.6 meV per GPa."]}, "run_times": {"this_property": ["r²SCAN relaxation in a fixed cell, 5 runs (12 atoms, 216 k-points): from 9 s (1 step) to 22 s (2 steps) on 16 vCPUs, summing to 69 s.", "r²SCAN single point with band energies, 3 runs (12 atoms, 75 k-points, bands at 38 k-points): 10 s each on 4 vCPUs (AMD EPYC), summing to 30 s.", "Together these used 20 vCPU-minutes."]}}